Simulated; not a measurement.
{"formula": "C18H18Br2N2", "space_group": "P2_1/c", "property": "point defect", "of": {"defect": "C vacancy", "site": ["C", "4e", 0.193, 0.0906, 0.3905]}, "method": {"name": "r²SCAN+rVV10 supercell at one k-point, searched from several starting structures in PBEsol, corrected for its size, and set against HSE06's band edges", "program": "VASP 6.6.1, with our DFT code for the band edges and the permittivity, and pydefect 0.10.1 for the correction"}, "notes": ["The remaining notes are on the crystal's structure and ground state.", "In a crystal of molecules, the gap in r²SCAN+rVV10 was typically 35 to 45% narrower than by G₀W₀ in our tests."], "caution": "Some of these results are doubtful; see the notes after them.", "structure": {"cell": {"a": 11.136, "b": 9.302, "c": 8.221, "beta": 98.41}, "sites": [["C", "4e", 0.0049, 0.1863, 0.4483], ["C", "4e", 0.0099, 0.0305, 0.2155], ["C", "4e", 0.0559, 0.6169, 0.1899], ["C", "4e", 0.1301, 0.1745, 0.4892], ["C", "4e", 0.1346, 0.0169, 0.2541], ["C", "4e", 0.1866, 0.638, 0.2363], ["C", "4e", 0.193, 0.0906, 0.3905], ["C", "4e", 0.3699, 0.6312, 0.4157], ["C", "4e", 0.433, 0.0105, 0.9675], ["H", "4e", 0.039, 0.0264, 0.8885], ["H", "4e", 0.0463, 0.7514, 0.9766], ["H", "4e", 0.1853, 0.5474, 0.6776], ["H", "4e", 0.1775, 0.2293, 0.596], ["H", "4e", 0.2353, 0.6827, 0.1406], ["H", "4e", 0.3879, 0.7073, 0.5184], ["H", "4e", 0.3868, 0.0607, 0.0617], ["H", "4e", 0.4076, 0.6782, 0.311], ["H", "4e", 0.4224, 0.0838, 0.862], ["N", "4e", 0.2401, 0.6097, 0.3803], ["Br", "4e", 0.3646, 0.0757, 0.4434]], "relaxed_in": "r²SCAN+rVV10", "starting_structure": "a measured one from the Crystallography Open Database"}, "values": {"host_band_gap_eV": 4.16, "stable_charges": [0, -1, -2], "transition_levels": [{"charges": "0/-1", "above_valence_band_eV": 2.99, "below_conduction_band_eV": 1.16}, {"charges": "-1/-2", "above_valence_band_eV": 3.76, "below_conduction_band_eV": 0.39}], "formation_energy_with_fermi_level_at_valence_band_top_eV": {"+1": 1.3, "0": 0.97, "-1": 3.96, "-2": 7.73}, "formation_energy_with_fermi_level_in_mid_gap_eV": 0.97, "growth_for_these_energies": {"chemical_potentials_from_elements_at_0_K_eV": {"C": 0.0}, "in_equilibrium_with": ["the phases into which the crystal would decompose, in its place", "elemental C", "solid CH₄ from the Materials Project"]}, "unpaired_electrons": {"0": 0, "-1": 1, "-2": 0}, "capture_of_a_carrier": {"charge_before": -1, "captures": "hole", "zero_phonon_line_eV": 2.99, "relaxation_energy_eV": 1.78, "mean_phonon_energy_meV": null, "huang_rhys_factor": null, "classical_barrier_to_nonradiative_capture_eV": null, "emission_peak_if_radiative_eV": 1.21, "emission_width_at_300_K_eV": 0.73}}, "ground_state": {"method": "r²SCAN+rVV10", "program": "our DFT code", "energy_above_hull_meV_per_atom": 255, "magnetic_order": "none"}, "notes_on_the_results": {"notes": ["Charges from +2 to −2 were calculated, in a supercell of 160 atoms whose images lie 12.4 Å apart. There, at one mean-value k-point, away from Γ, VASP relaxed 20 defect structures with PBEsol, and then, with r²SCAN+rVV10, the best at each charge that the defect held. A relaxation stops, often at its first step in the second functional, once it is predicted to gain under 4 meV more in the first or 8 meV in the second, and that gain is counted. One that runs out of steps may have up to 50 meV left. The size correction (after Kumagai and Oba) uses a static permittivity taken as 2.7 to 4.0 by axis. In our DFT code's perturbation theory with r²SCAN a polar vibration is too near zero in frequency to fix the permittivity, and that vibration is taken as real and very soft. Of the nine sites that C has, only three were calculated.", "Aligned by the mean electrostatic potential, HSE06's valence-band top lies 0.36 eV below r²SCAN+rVV10's, and its conduction-band bottom 0.41 eV above r²SCAN+rVV10's, whose gap is 3.38 eV with the supercell's settings. Unless it is said below, a deep level stays put while those edges move, so its depth changes by that edge's shift.", "No positive state was found to be stable in the gap (though the crossing (+1/0) lies only 0.33 eV inside the valence band).", "At a charge of 0, one H atom nearby moves 2.1 Å, and then has 1 C at 1.10 Å, and 3 atoms have between them formed 1 C–C bond of 1.50 Å and 1 Br–C bond of 1.98 Å. At a charge of −1, with one unpaired electron and 75% of the atoms' spin on three C and one N, its 2 nearest C (at first 1.39 Å away) move about 0.3 Å inwards, and two C have formed a bond of 1.47 Å. At a charge of −2, its 2 nearest C (at first 1.39 Å away) move about 0.1 Å inwards, and two C have formed a bond of 1.42 Å.", "By these energies the crystal can't form from Br₂, H₂ and N₂ at 1000 K and 1 bar (−1.08 eV for Br, −0.71 eV for H and −1.03 eV for N), so, of the growths that its competing phases allow, the one that needs the least of those gases is taken, whether or not it is the best. These energies put the crystal 255 meV per atom above its competing phases of other formulas, so it is taken as level with them, which narrows the chemical potentials' range or fixes them.", "At a charge of −1 the defect can capture a hole from the valence-band top, which frees 2.99 eV. The atoms then rearrange, by 20.5 amu^½ Å in mass-weighted distance, and give 1.78 eV to phonons, so the emission peaks at 1.21 eV. Of that relaxation, 0.04 eV is the correction for the cell's size, mostly for the ions' polarisation beyond it. The motion and its forces are only those within the cell. An atom moves by 1.5 Å or more, so that distance is too long if a like site lies nearer. By the forces that set off that motion, the phonons' mean energy is 20 meV, and so the Huang–Rhys factor is 88. That makes the band 0.45 eV wide at half its height in the cold, and 0.73 eV at 300 K. The two states' parabolas cross 0.20 eV up, which is the classical barrier to capture without light. Any error in HSE06's gap passes into these energies. One pair of parabolas doesn't describe so long a move, so the phonons' energy, the Huang–Rhys factor and the barrier can't be trusted. The hole is taken from its band's edge, though by this method it first traps itself in this crystal, by 0.47 eV, which would lower the zero-phonon line by as much. In our tests in GaN, this method's emission peaks were 0.15 to 0.9 eV too low.", "At a charge of −2 at least one starting structure didn't settle, or rearranged the whole cell, and is left out. It didn't settle on every site, so a lower one may have been missed.", "These numbers aren't settled, and are only for information. With the Fermi level at the valence-band top, the formation energy came out at 3.70 eV at a charge of +2.", "With the Fermi level less than 0.29 eV below the conduction-band bottom its energy is below zero, so it would form until it had pushed the Fermi level back. No growth is in equilibrium with so unstable a crystal. Its own atoms' chemical potentials are on average 0.26 eV higher than those that are used, and one element's may be many times that, which would shift the formation energies, but not the levels.", "At a charge of +1, where it isn't stable, the last carriers may be the band's own, which only so small a cell holds near the defect. The size correction reaches 2.1 eV, so the energy at a charge of −2 is less sure. The level (−1/−2) lies inside r²SCAN's own conduction band, and would leave the gap if it moved with that edge to HSE06's. Only the nearest neighbours are listed, so longer bonds may be left out. HSE06 often makes so wide a gap too narrow, by a few tenths of an eV or, in the widest, by over 2 eV, so levels may lie further from one edge or both than is given, and one just inside the true gap may be missed. The edges' error also passes into the formation energies of charged states, and of those with a shallow or localised carrier."], "on_the_method": {"known_error": "This sort of defect wasn't checked systematically, but donors' levels deeper than 0.1 eV were 0.4 eV from measured ones on average, and anion vacancies' 0.6 eV; formation energies were 0.5 eV off for Schottky and Frenkel pairs, nearly all in halides, and a like calculation of neutral oxygen vacancies was 0.8 eV off."}}, "run_times": {"this_property": ["Our DFT code, r²SCAN single point, 2 runs (80 atoms): 9 s (12 k-points) and 15 s (54 k-points) on 16 vCPUs.", "Our DFT code, r²SCAN single point with band energies, 3 runs (80 atoms): from 21 s (12 k-points, bands at 20 k-points) to 30 s (12 k-points, bands at 51 k-points) on 16 vCPUs (Intel Xeon), summing to 74 s.", "Our DFT code, HSE06 single point with band energies (80 atoms, 8 k-points, bands at 1 k-point): 1.9 min on 32 vCPUs (Intel Xeon).", "Our DFT code, r²SCAN DFPT Γ-point phonons, permittivity and Born charges with their ground state (80 atoms, 12 k-points, further k-points of its own for the field's response): 5.4 min on 16 vCPUs (Intel Xeon).", "pydefect, finite-size charge corrections, 23 runs: 1 to 4 s each on 4 vCPUs (AMD EPYC), summing to 57 s.", "Its runs, timed or not, include those on the perfect crystal, and any on an element, but not those behind its hull of competing phases."]}}